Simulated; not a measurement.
{"formula": "Sr3Pd2Sn3", "space_group": "Cmcm", "property": "plasma frequency and Fermi velocity", "method": {"name": "r²SCAN", "program": "The DFT code and BoltzTraP2 26.3.1", "known_error": "In our tests on 28 metals, its plasma frequencies missed the measured ones by 13% in the median and were mostly too high, most of all in the magnets Fe and FeSn, at 1.7 and 2.6 times the measured."}, "notes": ["BoltzTraP2 interpolated the bands from 1571 irreducible k-points. The sums over the Fermi surface are at 300 K, without spin–orbit coupling. The plasma frequency is Drude's, unscreened. All electrons are taken to have one mean free path λ, which isn't calculated. Correlations that make electrons heavier are left out."], "values": {"plasma_frequency_eV": 3.08, "rms_fermi_velocity_1e5_m_per_s": 3.63, "resistivity_times_mean_free_path_1e-16_ohm_m2": 21.2, "lowest_plasma_frequency_eV": 2.54, "highest_plasma_frequency_eV": 3.79, "resistivity_times_mean_free_path_along_best_axis_1e-16_ohm_m2": 14.5, "resistivity_times_mean_free_path_along_worst_axis_1e-16_ohm_m2": 30.3}, "structure": {"cell": {"a": 4.765, "b": 11.405, "c": 16.22}, "sites": [["Sr", "4c", 0, 0.132, 0.25], ["Sr", "8f", 0, 0.4217, 0.1111], ["Pd", "8f", 0, 0.2897, 0.6002], ["Sn", "4c", 0, 0.8309, 0.25], ["Sn", "8f", 0, 0.1365, 0.0359]], "relaxed_in": "r²SCAN", "starting_structure": "a calculated one from the Alexandria database"}, "ground_state": {"method": "r²SCAN", "program": "dft", "energy_above_hull_meV_per_atom": 45, "magnetic_order": "none"}, "notes_on_the_results": {"notes": ["The plasma frequency is 3.79 eV along a, 2.77 along c and 2.54 along b, with a root mean square of 3.08. On their own k-mesh, these sums have 0.76 states per eV and atom at the Fermi level.", "The resistivity times λ is 14.5 × 10⁻¹⁶ Ω m² along a, 25.3 along c and 30.3 along b, with a harmonic mean of 21.2."]}, "run_times": {"this_property": ["r²SCAN single point with band energies, 10 runs (16 atoms, 120 k-points): from 21 s (bands at 42 k-points) to 75 s (bands at 785 k-points) on 16 vCPUs (AMD EPYC), summing to 10 min.", "BoltzTraP2, band interpolation and Boltzmann transport, 5 runs (16 atoms, 9 bands): from 3 s (42 irreducible k-points) to 15 s (1,571 irreducible k-points) on 4 vCPUs (AMD EPYC), summing to 29 s.", "Together these used 2.7 vCPU-hours."]}}